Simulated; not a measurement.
{"series": "Monolayers with Te on the site of an anion beside Te on the site of an anion in the same plane of atoms", "what_changes": "the host", "about": "These values are gathered from the members' own records, and the series may have further members that aren't given here. A pair of members is compared in the methods that have both. The methods disagree on it if two put it in opposite orders, each by more than any stated margin, and it's otherwise too close to tell if one is within that margin. Signs are counted likewise. A percentage is null where the mean size is within the margin. Agreement between methods doesn't show that they're right.", "quantities": [{"quantity": "the neutral defect's formation energy, with every element from its own phase, in eV", "methods_and_checks": ["Plane-wave DFT, of single defects or pairs in free-standing monolayers, in cells of 72 to 252 sites at Γ, with no spin–orbit coupling. Each charge's lowest shape and spin was searched for, and charged cells are corrected to a lone defect. HSE06, r²SCAN+rVV10 and rev-vdW-DF2 are relaxed on their own lattices. The screened hybrid, whose exact exchange follows the sheet's screening, is a single point on HSE06's structure. X_Y is X on a site of Y, v a vacancy, ad an adatom and i an interstitial. The levels missed their lab check, by about 15% of the gap against 12 that were measured on substrates, and ordered those no better than chance. HSE06's type of doping was right in 24 of 26 cases. No formation energy was checked against a measurement."], "members": [{"member": "Te_S–Te_S in MoS₂", "HSE06": 2.12, "r²SCAN+rVV10": 2.3, "rev-vdW-DF2": 2.29}, {"member": "Te_S–Te_S in WS₂", "HSE06": 2.6, "r²SCAN+rVV10": 2.79, "rev-vdW-DF2": 2.73}, {"member": "Te_Se–Te_Se in WSe₂", "HSE06": 1.71, "r²SCAN+rVV10": 1.78, "rev-vdW-DF2": 1.67}, {"member": "Te_Se–Te_Se in MoSe₂", "HSE06": 1.43, "r²SCAN+rVV10": 1.5, "rev-vdW-DF2": 1.42}, {"member": "Te_Se–Te_Se in PtSe₂", "HSE06": 0.29, "r²SCAN+rVV10": 0.37, "rev-vdW-DF2": 0.32}], "agreement": {"margin": 0.1, "all methods": {"on_each_member's_sign": {"agree": 5, "disagree": 0}, "on_each_pair's_order": {"agree": 10, "disagree": 0}}, "r²SCAN+rVV10 against HSE06": {"on_each_member's_sign": {"agree": 5, "disagree": 0}, "on_each_pair's_order": {"agree": 10, "disagree": 0}, "mean_difference": 0.118, "mean_absolute_difference_as_percent_of_the_mean_size": 7.2, "mean_absolute_difference_in_changes_between_members_as_percent_of_their_mean_size": 6.6}, "rev-vdW-DF2 against HSE06": {"on_each_member's_sign": {"agree": 5, "disagree": 0}, "on_each_pair's_order": {"agree": 10, "disagree": 0}, "mean_difference": 0.056, "mean_absolute_difference_as_percent_of_the_mean_size": 4.7, "mean_absolute_difference_in_changes_between_members_as_percent_of_their_mean_size": 10.5}}}, {"quantity": "the (0/-1) level, in eV above the middle of each method's own gap", "methods_and_checks": ["Plane-wave DFT, of single defects or pairs in free-standing monolayers, in cells of 72 to 252 sites at Γ, with no spin–orbit coupling. Each charge's lowest shape and spin was searched for, and charged cells are corrected to a lone defect. HSE06, r²SCAN+rVV10 and rev-vdW-DF2 are relaxed on their own lattices. The screened hybrid, whose exact exchange follows the sheet's screening, is a single point on HSE06's structure. X_Y is X on a site of Y, v a vacancy, ad an adatom and i an interstitial. The levels missed their lab check, by about 15% of the gap against 12 that were measured on substrates, and ordered those no better than chance. HSE06's type of doping was right in 24 of 26 cases. No formation energy was checked against a measurement."], "members": [{"member": "Te_S–Te_S in MoS₂", "note": "No such level was found in or near the gap."}, {"member": "Te_S–Te_S in WS₂", "note": "No such level was found in or near the gap."}, {"member": "Te_Se–Te_Se in WSe₂", "note": "No such level was found in or near the gap."}, {"member": "Te_Se–Te_Se in MoSe₂", "note": "HSE06's gap is 1.98 eV. In HSE06 and the screened hybrid the perfect sheet's own level for trapped electrons is deeper than this one or within 0.2 eV of it, so in this step the defect holds them little better, if at all.", "HSE06": 1.25, "screened hybrid": 1.28}, {"member": "Te_Se–Te_Se in PtSe₂", "note": "HSE06's gap is 1.98 eV.", "HSE06": 1.24, "screened hybrid": 1.22, "r²SCAN+rVV10": 1.11}], "agreement": {"margin": 0.1, "all methods": {"on_each_member's_sign": {"agree": 2, "disagree": 0}, "on_each_pair's_order": {"agree": 0, "disagree": 0, "too_close_to_tell": 1}}, "screened hybrid against HSE06": {"on_each_member's_sign": {"agree": 2, "disagree": 0}, "on_each_pair's_order": {"agree": 0, "disagree": 0, "too_close_to_tell": 1}, "mean_difference": 0.005, "mean_absolute_difference_as_percent_of_the_mean_size": 2.0, "mean_absolute_difference_in_changes_between_members_as_percent_of_their_mean_size": null}}}]}